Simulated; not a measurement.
{"formula": "La2PdCuGe4", "space_group": "Amm2", "property": "Bader charges", "method": {"name": "r²SCAN, with Bader's analysis of the density", "program": "our DFT code", "known_error": "In our tests on over 100 crystals, our DFT code's and VASP's mean charges of an element differed by 0.01 e in the median, and by about 0.3 e at most, in perchlorates, where our DFT code's match a calculation with all the electrons."}, "notes": ["Sites are numbered by element in the order of the structure's list, and are given only where an element's atoms differ by 0.05 e or more.", "A Bader charge is not an oxidation state: in a salt it's usually smaller, and in an alloy it also counts how the atoms share the space.", "Our own script averages the atoms' charges, and gives any maximum of the density on a bond between two like atoms of a non-metal or metalloid to those atoms.", "Electrons between the atoms, as in an electride, count as an atom's unless the density has a maximum there."], "structure": {"cell": {"a": 4.322, "b": 4.403, "c": 17.356}, "sites": [["La", "2a", 0, 0, 0], ["La", "2b", 0.5, 0, 0.2136], ["Pd", "2a", 0, 0, 0.7901], ["Cu", "2b", 0.5, 0, 0.4326], ["Ge", "2a", 0, 0, 0.3606], ["Ge", "2a", 0, 0, 0.6471], ["Ge", "2b", 0.5, 0, 0.5702], ["Ge", "2b", 0.5, 0, 0.8627]], "relaxed_in": "r²SCAN", "starting_structure": "a calculated one from the Open Quantum Materials Database"}, "values": {"mean_charges_e": {"La": 1.54, "Pd": -0.82, "Cu": -0.3, "Ge": -0.49}, "charges_of_unlike_sites_e": {"Ge1": -0.23, "Ge2": -0.7, "Ge3": -0.82, "Ge4": -0.22}, "mean_basin_volumes_Å3": {"La": 22.4, "Pd": 20.0, "Cu": 15.0, "Ge": 21.3}}, "ground_state": {"method": "r²SCAN", "program": "our DFT code", "energy_above_hull_meV_per_atom": 0, "magnetic_order": "none"}, "run_times": {"this_property": ["Our DFT code, r²SCAN single point with Bader charges (8 atoms, 512 k-points): 47 s on 4 vCPUs (AMD EPYC)."]}}